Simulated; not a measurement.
{"material": "amorphous SiO₂/largely crystalline HfO₂ with an oxide layer of V, at 3.6×10¹⁴ cations/cm²", "family": "thinner and thicker dipole layers between amorphous silica and largely crystalline hafnia", "design": {"dopant": "V", "codopant": null, "share": 50, "cations": 4}, "added_cations_1e14_per_cm2": {"V": 3.63}, "method": "Learned potentials made this structure. NEP89 quenched the two films, and PET-MAD relaxed them, and then, with every mass set to 25 u, melted the middle of the stack at 5000 K, held it at 3200 K for 4.5 ps, cooled it to 1400 K in 9 ps and then to 100 K, and relaxed it. r²SCAN at 500 eV (PAW, Γ point, dipole correction) then relaxed it for up to 12 steps, towards 0.12 eV/Å. Atoms tagged 0 stayed where the potentials put them, and those tagged 2 moved as one body. The undoped stacks' and crystalline oxides' values were calculated beforehand in the DFT code, with the same PAW files. A threshold shift is the vacuum step of a blank, which is the same stack with a layer of HfO₂, less this stack's. The blank's layer has as many cations as this one. What HSE06 adds to the blank is taken from a blank with eight. No cell was tested for whether bonds still join the silica to the hafnia.", "check_against_measurements": "At this dose the method failed its check. With La, Al and Y, mean shifts from the blank were 0.165 V off, where predicting no shift gives 0.166, though the three came out in the measured order. From the stack with no layer, which wasn't the check's zero, they were 0.05 V off. The measured values were interpolated or scaled from other doses, and the other elements and quantities are unchecked at this one. No measured shift was compared for V.", "limits": "There is no silicon channel, gate metal or fixed charge, and the layer was put at the interface by hand. The potentials have no explicit long-range electrostatics. PET-MAD's energies favour large dipoles more than r²SCAN's do, so it probably exaggerates differences between layers. The slab's free faces can set its gap. The melt's height is fixed by an assumed volume for each oxide, which the added thickness mostly repeats.", "note": "This is one small glass. Its step scatters from glass to glass by 0.6 to 1.2 V, depending on the layer, so only the mean of many is a prediction. A state's shares are as the DFT code divides it among the atoms, and another division would give other shares.", "zero_of_the_shifts": "The blank only adds HfO₂ to HfO₂, which should shift nothing, yet its vacuum step lies 0.21 ± 0.05 V from that of the stack with no layer, for an unknown cause. So the zero of these shifts is unsure by about that much, and those from the blank were mostly more negative than the measured ones. This layer's mean shift is negative from the blank and positive from the stack with no layer, so the calculation doesn't show which way it moves a threshold.", "threshold_shift_of_all_cells_V": {"mean": -0.183, "standard_error": 0.064, "cells": 127, "mean_from_the_stack_with_no_layer": 0.032}, "r2SCAN": {"vacuum_step_hafnia_less_silica_eV": -0.593, "slab_gap_eV": 2.209, "highest_filled_state_shares": {"Si": 0.0, "O": 0.94, "Hf": 0.06, "V": 0.0}, "lowest_empty_state_shares": {"Si": 0.01, "O": 0.29, "Hf": 0.03, "V": 0.68}, "threshold_shift_V": -1.576, "largest_force_left_eV_per_angstrom": 0.068, "dopants": {"V": {"effective_coordination_number": 3.64, "oxygen_bond_angstrom": 1.709, "share_of_its_oxygens_on_Si": 0.06, "share_of_its_oxygens_on_Hf": 0.81}}, "Si_O_Si_bridges": 47, "oxygens_on_one_Si": 2, "O_O_bonds": 0}, "structure_from_the_learned_potentials": {"cell_angstrom": [10.5, 10.5, 29.0], "elements": "Si Si O O Si O Si O Si Si O O O O O O Si O O Si O O Si O O O O O Si O O O O Si O O Si Si O O Si O Si Si O O Si Si O O O O O O Si O O O O O O O Si O O Si O Si Si O O Si O O O O O O Hf O Hf O O O Hf O O O O O O O Hf O O Hf O O O Hf O Hf Hf Hf Hf O Hf O Hf Hf O Hf O O O O O Hf O O Hf Hf O O Hf Hf O O O O O O O O O Hf Hf O O O Hf O Hf Hf O V O O V O V V O O O O O O", "tags": "01010000111000011101111001001111111001100001110001010110001110011110111022211112211121111122122211112122122121122121211221212111121112221121111211111111111111", "positions_angstrom": [[4.026, 0.804, 6.399], [8.145, 3.871, 12.017], [7.85, 9.579, 5.553], [7.639, 6.72, 10.184], [6.425, 9.243, 6.311], [7.815, 1.216, 8.767], [9.622, 6.257, 6.228], [5.628, 2.714, 9.047], [4.727, 7.898, 11.092], [2.806, 2.446, 11.02], [1.365, 5.501, 11.862], [0.784, 2.546, 5.708], [5.471, 4.987, 5.76], [0.204, 5.222, 5.528], [9.85, 6.064, 7.847], [5.278, 7.718, 9.567], [6.941, 2.143, 9.833], [1.707, 9.951, 9.789], [6.724, 6.075, 7.82], [6.311, 6.475, 9.303], [10.445, 4.384, 9.988], [3.708, 3.713, 10.595], [0.51, 4.185, 11.509], [9.876, 7.841, 5.882], [8.093, 5.905, 5.719], [4.456, 9.445, 11.486], [2.8, 4.302, 5.648], [1.184, 4.244, 7.721], [7.408, 6.843, 11.796], [6.336, 1.349, 11.128], [1.606, 6.273, 9.337], [2.31, 1.925, 9.579], [7.567, 2.711, 12.966], [4.705, 4.007, 9.347], [5.573, 5.201, 9.958], [3.598, 0.368, 7.933], [8.024, 10.09, 8.677], [1.822, 6.7, 10.891], [5.871, 7.316, 12.093], [4.524, 2.376, 6.243], [1.084, 0.961, 6.012], [5.212, 10.276, 5.927], [9.383, 9.387, 6.123], [8.556, 9.543, 11.721], [9.717, 3.929, 12.414], [3.581, 1.369, 11.944], [1.238, 4.073, 6.109], [2.177, 0.593, 8.722], [4.113, 4.438, 7.9], [3.938, 10.085, 14.057], [6.049, 7.687, 5.912], [3.337, 7.094, 11.243], [2.629, 0.649, 5.531], [8.018, 9.544, 10.186], [6.794, 1.316, 12.705], [6.734, 9.429, 7.913], [9.28, 9.691, 7.728], [1.032, 0.646, 7.599], [7.838, 3.365, 10.479], [1.485, 2.931, 11.799], [0.816, 7.922, 11.162], [10.432, 10.447, 5.43], [4.257, 4.004, 6.343], [7.746, 0.002, 12.743], [7.599, 5.353, 12.393], [1.008, 9.51, 11.193], [10.068, 10.116, 11.58], [0.467, 5.274, 8.741], [3.545, 10.331, 12.487], [8.408, 8.023, 12.275], [1.985, 9.91, 12.415], [6.55, 6.152, 6.226], [5.431, 9.818, 22.758], [7.897, 8.398, 21.415], [2.881, 9.941, 22.871], [8.114, 3.842, 15.315], [1.401, 3.009, 19.08], [0.005, 1.542, 20.782], [3.344, 4.933, 15.404], [10.404, 9.969, 22.914], [9.733, 1.394, 22.561], [4.247, 6.644, 18.858], [0.176, 8.311, 20.818], [1.439, 10.191, 19.22], [9.5, 4.732, 22.428], [9.485, 4.577, 18.466], [5.674, 1.319, 13.875], [6.17, 4.209, 17.488], [6.662, 10.062, 19.08], [0.234, 4.744, 20.858], [2.992, 6.599, 22.799], [7.921, 4.546, 21.244], [0.95, 10.496, 15.635], [0.496, 3.058, 22.708], [8.366, 6.424, 22.889], [6.652, 10.003, 21.188], [3.059, 0.365, 16.184], [1.666, 5.713, 14.612], [5.338, 4.871, 20.769], [1.044, 4.811, 18.068], [5.46, 1.342, 20.952], [4.471, 8.593, 18.654], [4.136, 8.281, 22.31], [1.826, 3.054, 21.182], [9.843, 2.75, 15.739], [2.649, 8.308, 20.895], [1.537, 10.004, 21.265], [5.218, 8.775, 16.88], [4.188, 1.094, 22.562], [2.41, 1.291, 18.349], [9.839, 7.037, 14.374], [9.558, 8.073, 22.466], [0.306, 6.484, 22.77], [0.206, 6.643, 16.956], [2.726, 4.846, 20.954], [7.04, 6.358, 19.324], [5.713, 1.785, 23.57], [4.744, 4.814, 18.815], [5.291, 8.439, 20.619], [8.583, 3.004, 23.27], [6.862, 6.373, 21.372], [9.168, 2.496, 19.153], [7.972, 0.914, 21.84], [4.082, 2.758, 18.847], [4.255, 4.982, 22.464], [3.656, 8.647, 15.689], [9.043, 8.097, 18.529], [9.163, 0.398, 18.991], [3.084, 4.792, 17.358], [3.412, 3.058, 22.633], [1.324, 6.535, 19.153], [3.938, 6.784, 15.276], [4.088, 0.152, 18.8], [5.484, 6.81, 22.746], [2.666, 1.19, 21.041], [1.619, 6.508, 21.201], [8.448, 6.254, 18.018], [2.659, 8.476, 17.543], [5.944, 4.337, 23.25], [8.854, 2.25, 17.291], [5.65, 1.507, 18.732], [10.314, 1.196, 14.612], [0.754, 8.375, 18.398], [6.773, 2.851, 22.33], [0.713, 4.029, 16.27], [4.438, 1.318, 15.222], [7.854, 10.191, 16.693], [5.392, 1.498, 16.596], [6.768, 4.689, 15.906], [10.446, 9.429, 16.898], [8.273, 9.753, 18.152], [0.666, 6.99, 15.215], [7.413, 6.246, 16.312], [7.269, 2.457, 19.547], [3.591, 2.741, 15.007], [0.968, 1.471, 16.989], [1.61, 8.549, 15.006], [5.416, 4.672, 14.903]]}, "structure_after_r2SCAN": {"cell_angstrom": [10.5, 10.5, 29.0], "elements": "Si Si O O Si O Si O Si Si O O O O O O Si O O Si O O Si O O O O O Si O O O O Si O O Si Si O O Si O Si Si O O Si Si O O O O O O Si O O O O O O O Si O O Si O Si Si O O Si O O O O O O Hf O Hf O O O Hf O O O O O O O Hf O O Hf O O O Hf O Hf Hf Hf Hf O Hf O Hf Hf O Hf O O O O O Hf O O Hf Hf O O Hf Hf O O O O O O O O O Hf Hf O O O Hf O Hf Hf O V O O V O V V O O O O O O", "tags": "01010000111000011101111001001111111001100001110001010110001110011110111022211112211121111122122211112122122121122121211221212111121112221121111211111111111111", "positions_angstrom": [[4.026, 0.804, 6.399], [8.178, 3.894, 11.993], [7.85, 9.579, 5.553], [7.668, 6.718, 10.168], [6.425, 9.243, 6.311], [7.815, 1.216, 8.767], [9.622, 6.257, 6.228], [5.628, 2.714, 9.047], [4.753, 7.908, 11.049], [2.815, 2.463, 10.994], [1.409, 5.49, 11.827], [0.784, 2.546, 5.708], [5.471, 4.987, 5.76], [0.204, 5.222, 5.528], [9.85, 6.064, 7.847], [5.304, 7.716, 9.53], [6.958, 2.159, 9.82], [1.741, 9.936, 9.776], [6.724, 6.075, 7.82], [6.334, 6.47, 9.302], [10.456, 4.377, 9.981], [3.695, 3.742, 10.567], [0.538, 4.187, 11.494], [9.876, 7.841, 5.882], [8.093, 5.905, 5.719], [4.446, 9.455, 11.397], [2.8, 4.302, 5.648], [1.184, 4.244, 7.721], [7.441, 6.858, 11.778], [6.393, 1.344, 11.109], [1.596, 6.291, 9.326], [2.296, 1.933, 9.566], [7.645, 2.714, 12.935], [4.717, 4.016, 9.341], [5.593, 5.2, 9.96], [3.598, 0.368, 7.933], [8.024, 10.09, 8.677], [1.862, 6.701, 10.878], [5.907, 7.357, 12.054], [4.524, 2.376, 6.243], [1.084, 0.961, 6.012], [5.212, 10.276, 5.927], [9.383, 9.387, 6.123], [8.599, 9.535, 11.699], [9.747, 3.969, 12.403], [3.642, 1.405, 11.89], [1.238, 4.073, 6.109], [2.177, 0.593, 8.722], [4.113, 4.438, 7.9], [4.047, 10.121, 13.964], [6.049, 7.687, 5.912], [3.387, 7.067, 11.207], [2.629, 0.649, 5.531], [8.027, 9.532, 10.178], [6.885, 1.321, 12.668], [6.734, 9.429, 7.913], [9.28, 9.691, 7.728], [1.032, 0.646, 7.599], [7.853, 3.388, 10.456], [1.495, 2.92, 11.788], [0.889, 7.933, 11.204], [10.432, 10.447, 5.43], [4.257, 4.004, 6.343], [7.818, 0.002, 12.728], [7.613, 5.366, 12.374], [1.051, 9.522, 11.19], [10.102, 10.116, 11.529], [0.467, 5.274, 8.741], [3.595, 10.367, 12.425], [8.455, 8.02, 12.258], [2.018, 9.992, 12.396], [6.55, 6.152, 6.226], [5.629, 9.964, 22.626], [8.095, 8.545, 21.284], [3.08, 10.088, 22.739], [8.324, 3.905, 15.223], [1.572, 3.135, 18.94], [0.207, 1.675, 20.658], [3.571, 4.995, 15.3], [10.602, 10.115, 22.782], [9.931, 1.541, 22.429], [4.437, 6.77, 18.76], [0.375, 8.448, 20.69], [1.631, 10.325, 19.086], [9.698, 4.878, 22.296], [9.676, 4.713, 18.349], [5.767, 1.336, 13.815], [6.389, 4.305, 17.392], [6.864, 10.216, 18.949], [0.439, 4.889, 20.736], [3.191, 6.745, 22.667], [8.119, 4.693, 21.112], [1.185, 10.586, 15.474], [0.695, 3.204, 22.576], [8.564, 6.57, 22.757], [6.851, 10.149, 21.056], [3.289, 0.435, 16.098], [1.929, 5.786, 14.459], [5.545, 4.999, 20.64], [1.232, 4.948, 17.929], [5.659, 1.489, 20.82], [4.658, 8.719, 18.555], [4.334, 8.427, 22.178], [2.024, 3.2, 21.05], [10.08, 2.824, 15.604], [2.847, 8.454, 20.763], [1.736, 10.151, 21.133], [5.433, 8.853, 16.797], [4.386, 1.241, 22.43], [2.61, 1.425, 18.234], [10.093, 7.088, 14.187], [9.756, 8.22, 22.334], [0.504, 6.63, 22.638], [0.413, 6.748, 16.797], [2.924, 4.992, 20.823], [7.257, 6.492, 19.186], [5.912, 1.931, 23.438], [4.945, 4.943, 18.694], [5.498, 8.579, 20.496], [8.782, 3.15, 23.138], [7.06, 6.519, 21.24], [9.394, 2.625, 19.025], [8.17, 1.06, 21.708], [4.27, 2.898, 18.741], [4.454, 5.128, 22.332], [3.883, 8.698, 15.598], [9.248, 8.222, 18.36], [9.368, 0.509, 18.863], [3.283, 4.91, 17.25], [3.61, 3.205, 22.501], [1.501, 6.675, 19.017], [4.187, 6.846, 15.199], [4.286, 0.288, 18.685], [5.683, 6.957, 22.614], [2.864, 1.336, 20.909], [1.818, 6.655, 21.069], [8.648, 6.376, 17.868], [2.868, 8.584, 17.432], [6.142, 4.484, 23.118], [9.118, 2.352, 17.173], [5.849, 1.649, 18.62], [10.534, 1.265, 14.462], [0.95, 8.519, 18.265], [6.971, 2.998, 22.198], [0.892, 4.156, 16.138], [4.583, 1.396, 15.17], [8.082, 10.348, 16.555], [5.586, 1.624, 16.502], [6.976, 4.756, 15.796], [10.68, 9.56, 16.75], [8.462, 9.884, 18.018], [0.902, 7.044, 15.062], [7.601, 6.327, 16.173], [7.494, 2.577, 19.405], [3.729, 2.821, 14.933], [1.23, 1.591, 16.803], [1.839, 8.59, 14.894], [5.627, 4.71, 14.79]]}, "run_times": ["melt and quench of 2 cells with the learned potential PET-MAD, 64 runs (158 atoms): 4,164 to 5,514 s each on 4 vCPUs (AMD EPYC).", "r²SCAN relaxation, 128 runs (158 atoms): 107 to 878 s each on 16 vCPUs (AMD EPYC, Intel Xeon).", "HSE06 single point, 4 runs (158 atoms): 490 to 1,251 s each on 16 vCPUs (AMD EPYC, Intel Xeon)."]}